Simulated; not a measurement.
{"capacitor": "A film of tetragonal (P4mm) BaTiO₃ (001), 17 cation planes thick, ending in TiO₂, at the polar bulk's lattice, between Rh-ended RhAl(001) electrodes", "model": "It's a periodic stack at 0 K, which starts as one domain with abrupt, coherent interfaces, though the search may move their outermost anions. One slab of the electrode joins the film's top to the next image's bottom, which shorts the capacitor. The cell's area is 15.7 Å², each plane has 1 of the film's cations, and the electrodes are strained onto it. All but three planes at each face of the film move sideways as one, so in its middle the octahedra can't tilt, nor the film polarise in its plane. Each electrode is centred on the fourfold axis of a simple perovskite's cell, and the stack is held to whatever symmetry it has.", "method": "Plane-wave PAW DFT in VASP 6.6.1 at 520 eV, with 6 irreducible k-points, Gaussian smearing of 0.15 eV and no spin. For each face the learned potential PET-MAD proposed structures, from the registries that keep a simple perovskite's fourfold axis, at one orientation of the electrode. The whole stack's atoms and its third cell vector were then relaxed in r²SCAN+rVV10, with PET-MAD proposing the steps. Every other method is a single point on that structure. A barrier is the distance from the Fermi level to the film's band edge, extrapolated to its outermost cations along the straight line of the electrostatic potential at its middle's atoms, whose slope is the field. In a polar (001) fluorite that line is fitted with a tail from each face, which falls to 31% a plane, so its field is the one that the middle would have without the faces' distortions. r²SCAN+rVV10's edges are those of a crystal that repeats the film's middle, on a Γ-centred mesh and without spin–orbit coupling. Each other method's edges are those, moved by its difference from r²SCAN+rVV10 in the bulk. r²SCAN+rVV10, PBEsol, LDA and RPBE, whose gaps are too small, are each self-consistent in the whole stack, as is TASK, whose gap is wider. The values with HSE06's edges keep r²SCAN+rVV10's potential and Fermi level in the stack. The polarisation is the Berry phase of the crystal that repeats the middle, and the displacement field adds the electrons' response to the film's field, by PBEsol's optical permittivity. A layer's offset is null where it lacks a fifth or more of the bulk's anions. A contact is a pair within 1.2 times the sum of its covalent radii, and isn't a bond where anions lie between two metals.", "known_errors": "These ideal interfaces miss our marks against measured ones, which are rough, oxidised and full of defects. Our 52 barriers with HSE06's edges are a mean of 0.6 eV (28%) off, counting three that we couldn't calculate as wholly wrong, and their changes between electrodes 0.47 eV (94%), with 71% of signs right. In GaN the Fermi level always came out too near the valence band, by up to 1.2 eV. In our own tests, HSE06 in the whole stack differed from its edges alone by a mean of 0.15 eV, and by up to 0.7 (25%). An electrode twice as thick moved two stacks' barriers by up to 0.07 eV (3%), and Quantum ESPRESSO matched VASP's PBEsol barriers to a mean of 0.01 eV (under 1%). The barriers' changes on switching also miss our mark. Eight are a mean of 0.7 eV (130%) from measured ones, which is worse than guessing no change. SrRuO₃'s screening length on BaTiO₃ is 2.1 and 3.4 times two measured ones. An electrode twice as thick moved two stacks' changes by 0.05 eV (14 and 10%). Faces of nearly the same energy can have very different barriers, and the search can miss a lower one. Between HfO₂, Hf₀.₅Zr₀.₅O₂ and ZrO₂ on one electrode, beyond the usual shift between those films, 30% of the barriers differed by over 0.25 eV (14% of their mean), and the worst by 2.5 eV, which can reverse the change on switching. So such a difference may come from the face that was found, and not from the film or electrode.", "numerical_checks": "The relaxation took 6 DFT points, and left a largest force of 0.009 eV/Å. A single point with spin ended with no moment over 0.05 µB. A finer k-mesh moves PBEsol's barriers by up to 0.067 eV (3.7% of its gap), and the voltage across the film from -0.440 to -0.408 V (by 7%).", "doubts": ["The electrode is strained by up to 5.7%.", "Some of these results are doubtful; see the notes after them."], "the_film's_bulk": {"lattice": "stress-free", "atoms_in_its_cell": 5, "that_cell's_r²SCAN+rVV10_edges_A": [3.965, 3.965, 4.061], "angles_deg": [90.0, 90.0, 90.0], "gaps_eV": {"r²SCAN+rVV10": 2.23, "PBEsol": 1.83, "LDA": 1.78, "RPBE": 1.91, "TASK": 2.62, "HSE06": 3.33}, "the_polar_phase's_r²SCAN+rVV10_polarisation_across_the_film_uC_per_cm2": 34.4, "its_PBEsol_optical_permittivity": 5.65}, "the_electrodes": {"crystal": "CsCl-type RhAl", "face": "Rh-ended RhAl(001)", "r²SCAN+rVV10_bulk_a_b_c_A": [2.975, 2.975, 2.975], "principal_strains_to_fit_the_film_percent": [-5.7, -5.7], "atomic_planes": 7, "atoms_in_its_first_plane": {"Rh": 2}}, "on_switching": {"about": "The downward state is the upward one inverted. Each electrode keeps one registry in both polarities, but its bonding can change. The effective screening length is ε₀ times the barrier's change over the displacement field's, and is negative where that bonding outweighs the imperfect screening."}, "polarised_upwards": {"outcome": "It stays polar, with 80% of the bulk's polarisation across its middle.", "between_the_outermost_cation_planes_A": 32.18, "r²SCAN+rVV10_in_the_middle": {"upward_polarisation_of_its_structure_at_no_field_uC_per_cm2": 27.5, "upward_displacement_field_uC_per_cm2": 26.7, "strain_across_the_film_percent": -0.6}, "r²SCAN+rVV10_cation_planes_from_the_bottom": {"height_A": [0.0, 1.94, 4.03, 5.99, 8.07, 10.03, 12.12, 14.07, 16.15, 18.11, 20.19, 22.15, 24.22, 26.18, 28.23, 30.2, 32.18], "cations'_offset_above_their_layer's_anions_A": [0.08, 0.08, 0.12, 0.09, 0.11, 0.09, 0.11, 0.09, 0.11, 0.09, 0.11, 0.09, 0.11, 0.08, 0.09, 0.07, 0.09], "that_offset_in_the_bulk_A": [0.14, 0.13, 0.14, 0.13, 0.14, 0.13, 0.14, 0.13, 0.14, 0.13, 0.14, 0.13, 0.14, 0.13, 0.14, 0.13, 0.14], "states_at_the_Fermi_level_per_eV_and_cation": [0.14, 0.0057, 0.012, 0.00018, 0.0022, 5.1e-05, 0.004, 0.00014, 0.017, 0.00048, 0.057, 0.0014, 0.15, 0.0027, 0.24, 0.0075, 0.36], "cations'_mean_Bader_charge_e": [2.17, 1.57, 2.29, 1.56, 2.29, 1.56, 2.3, 1.56, 2.29, 1.56, 2.29, 1.56, 2.29, 1.56, 2.29, 1.56, 2.09]}, "r²SCAN+rVV10_interfaces": {"bottom": {"outermost_cations_to_the_electrode's_first_plane_A": 2.17, "that_plane's_buckling_A": 0.0, "outermost_non-metals'_heights_beyond_those_cations_A": {"O": [0.08, 0.08]}, "contacts_from_the_film_to_the_electrode": [{"pair": "O–Rh", "per_nm2": 12.7, "shortest_and_mean_A": [2.09, 2.09]}, {"pair": "Ti–Rh", "per_nm2": 25.4, "shortest_and_mean_A": [2.94, 2.94]}], "Bader_charge_of_the_electrode's_nearer_half_e_per_nm2": 0.98, "outermost_non-metals'_mean_Bader_charges_e": {"O": -1.19}, "search": "Of 4 structures relaxed on PET-MAD, no other was distinct and low enough to try in DFT."}, "top": {"outermost_cations_to_the_electrode's_first_plane_A": 2.0, "that_plane's_buckling_A": 0.0, "outermost_non-metals'_heights_beyond_those_cations_A": {"O": [-0.09, -0.09]}, "contacts_from_the_film_to_the_electrode": [{"pair": "O–Rh", "per_nm2": 12.7, "shortest_and_mean_A": [2.09, 2.09]}, {"pair": "Ti–Rh", "per_nm2": 25.4, "shortest_and_mean_A": [2.82, 2.82]}], "Bader_charge_of_the_electrode's_nearer_half_e_per_nm2": 0.36, "outermost_non-metals'_mean_Bader_charges_e": {"O": -1.19}, "search": "Of 4 structures relaxed on PET-MAD, no other was distinct and low enough to try in DFT."}}, "r²SCAN+rVV10_structure": {"formula": "Ti9O26Ba8Rh8Al6", "cell_A": [[3.965, 0.0, 0.0], [0.0, 3.965, 0.0], [0.0, 0.0, 45.513]], "atoms_x_y_z_A": "Rh 0.00 1.98 -5.21; Rh 1.98 0.00 -5.21; Al 1.98 1.98 -3.63; Al 0.00 0.00 -3.61; Rh 0.00 1.98 -2.17; Rh 1.98 0.00 -2.17; O 1.98 0.00 -0.08; O 0.00 1.98 -0.08; Ti 1.98 1.98 0.00; O 1.98 1.98 1.86; Ba 3.97 3.97 1.94; O 1.98 0.00 3.92; O 0.00 1.98 3.92; Ti 1.98 1.98 4.03; O 1.98 1.98 5.90; Ba 0.00 0.00 5.99; O 1.98 0.00 7.96; O 0.00 1.98 7.96; Ti 1.98 1.98 8.07; O 1.98 1.98 9.94; Ba 0.00 0.00 10.03; O 1.98 0.00 12.00; O 0.00 1.98 12.00; Ti 1.98 1.98 12.12; O 1.98 1.98 13.98; Ba 0.00 0.00 14.07; O 1.98 0.00 16.04; O 0.00 1.98 16.04; Ti 1.98 1.98 16.15; O 1.98 1.98 18.02; Ba 0.00 0.00 18.11; O 1.98 0.00 20.08; O 0.00 1.98 20.08; Ti 1.98 1.98 20.19; O 1.98 1.98 22.06; Ba 0.00 0.00 22.15; O 1.98 0.00 24.11; O 0.00 1.98 24.11; Ti 1.98 1.98 24.22; O 1.98 1.98 26.09; Ba 0.00 0.00 26.18; O 1.98 0.00 28.14; O 0.00 1.98 28.14; Ti 1.98 1.98 28.23; O 1.98 1.98 30.12; Ba 0.00 0.00 30.20; O 1.98 0.00 32.09; O 0.00 1.98 32.09; Ti 1.98 1.98 32.18; Rh 0.00 1.98 34.18; Rh 1.98 0.00 34.18; Al 0.00 0.00 35.61; Al 1.98 1.98 35.64; Rh 0.00 1.98 37.21; Rh 1.98 0.00 37.21; Al 1.98 1.98 38.76; Al 0.00 0.00 38.76"}}, "notes_on_the_results": {"doubts": ["In this stack, in r²SCAN+rVV10 a band edge at a face is past the Fermi level, so carriers have spilled into the film and fill its middle. "]}, "run_times": ["r²SCAN+rVV10 relaxation of the film's bulk crystal in VASP (5 atoms): 494 s on 32 vCPUs (AMD EPYC).", "r²SCAN+rVV10, PBEsol, LDA, RPBE, TASK band edges of the film's bulk crystal in VASP (5 atoms): 51 s on 32 vCPUs (AMD EPYC).", "HSE06 band edges of the film's bulk crystal in VASP (5 atoms): 881 s on 32 vCPUs (AMD EPYC).", "r²SCAN+rVV10 Berry phases and PBEsol optical permittivity of the film's bulk crystal in VASP (5 atoms): 1,003 s on 32 vCPUs (AMD EPYC).", "r²SCAN+rVV10 relaxation of an electrode's bulk crystal in VASP (2 atoms): 98 s on 16 vCPUs (AMD EPYC).", "search for an interface's structure with the learned potential PET-MAD, 2 runs (32 atoms): 23 s each on 8 vCPUs (Intel Xeon).", "first relaxation of a capacitor with the learned potential PET-MAD (57 atoms): 13 s on 8 vCPUs (Intel Xeon).", "r²SCAN+rVV10 relaxation of a capacitor in VASP, with steps from PET-MAD (57 atoms): 1,237 s on 32 vCPUs (AMD EPYC).", "r²SCAN+rVV10 single point of a capacitor in VASP, with Bader charges by critic2 (57 atoms): 464 s on 32 vCPUs (AMD EPYC).", "PBEsol, LDA, RPBE single points of a capacitor in VASP (57 atoms): 292 s on 32 vCPUs (Intel Xeon).", "PBEsol single point of a capacitor in VASP (57 atoms): 259 s on 32 vCPUs (Intel Xeon).", "r²SCAN+rVV10 single point of a capacitor with spin in VASP (57 atoms): 866 s on 32 vCPUs (AMD EPYC).", "TASK single point of a capacitor in VASP (57 atoms): 282 s on 32 vCPUs (Intel Xeon).", "r²SCAN+rVV10 band edges and Berry phase of a crystal that repeats the film's middle in VASP (5 atoms): 88 s on 32 vCPUs (AMD EPYC)."]}